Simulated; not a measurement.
{"formula": "Ba3Sb", "space_group": "Pnma", "property": "electric field gradients and quadrupole couplings", "method": {"name": "r²SCAN+rVV10", "program": "dft", "known_error": "In our tests on 74 crystals, none a known magnet or with a U, 83 quadrupole couplings lay typically 10% from the measured ones, but small ones can be far off, and in four salts with nearly degenerate d orbitals Fe's Mössbauer splittings were mostly 1.6 to 3 times too large."}, "notes": ["The gradients are for atoms at rest. Vzz is the tensor's principal value of largest size. A coupling is the size of eQVzz/h, for the isotope's tabulated quadrupole moment Q (Stone, IAEA, INDC(NDS)-0833, 2021). A site's number counts its element's sites in the structure's order.", "Spin–orbit coupling is left out, which can move the gradients at and beside Sb. In our tests it moved some heavy elements' by next to nothing, and Bi's in Bi₂Se₃ by over half."], "caution": "Some of these results are doubtful; see the notes after them.", "values": {"sites": {"Ba1": {"Vzz_1e21_V_per_m2": -9.91, "asymmetry": 0.87, "isotope": "137Ba", "quadrupole_coupling_size_MHz": 56.6, "highest_NQR_line_MHz": 31.7}, "Ba2": {"Vzz_1e21_V_per_m2": 8.89, "asymmetry": 0.42, "isotope": "137Ba", "quadrupole_coupling_size_MHz": 50.8, "highest_NQR_line_MHz": 26.1}, "Sb": {"Vzz_1e21_V_per_m2": -6.44, "asymmetry": 0.82, "Vzz_axis": "at 41° to its shortest bond (to Ba)", "isotope": "121Sb", "quadrupole_coupling_size_MHz": 84.5, "highest_NQR_line_MHz": 23.0}}}, "structure": {"cell": {"a": 9.21, "b": 11.096, "c": 7.595}, "sites": [["Ba", "4c", 0.0256, 0.25, 0.1316], ["Ba", "8d", 0.1707, 0.0555, 0.651], ["Sb", "4c", 0.3721, 0.25, 0.9274]], "relaxed_in": "r²SCAN+rVV10", "starting_structure": "a calculated one from the Alexandria database"}, "ground_state": {"method": "r²SCAN+rVV10", "program": "dft", "energy_above_hull_meV_per_atom": 40, "magnetic_order": "antiferromagnetic", "kind_of_order_is_decided_in_this_method": false}, "notes_on_the_results": {"notes": ["By Löwdin's projections, Sb's p orbital along the axis of Vzz holds 1.34 electrons, and the two across it 1.31 each on average. These counts move charge from anions to cations, so they compare only between sites with like neighbours, and to about 0.03 electron. In our tests an imbalance of under 0.2 electron followed the gradient poorly.", "At Ba1 and Ba2, a coarser mesh of k-points may change the gradient by up to a quarter, or by 0.04 × 10²¹ V/m² where it is small.", "The gradients are those of the magnetic state, whose order, uneven filling of the orbitals or slight distortion can give a site a gradient or an asymmetry that the structure's symmetry forbids. Where it makes a site's atoms differ, the largest is given. Vzz runs from +7.95 to +8.89 at Ba2. An NQR line leaves out the hyperfine field of that order, which would split it.", "Where the asymmetry is near 1, Vzz's sign and axis say little.", "The remaining notes are on the crystal's structure and ground state.", "The magnetic order is undecided, since the lowest states are too close to rank with confidence. DFT often gives a metal weak moments that the real one lacks, so this one's may not be real.", "In its magnetic order, a distortion shifts atoms by up to 0.04 Å, which is averaged out in the structure that is given."]}, "run_times": {"this_property": ["r²SCAN+rVV10 single point with electric field gradients, with its SCF unconverged, 3 runs (16 atoms, spin-polarised): from 19 min (120 k-points) to 63 min (252 k-points) on 16 vCPUs (AMD EPYC), summing to 1.9 h.", "r²SCAN+rVV10 single point with electric field gradients (16 atoms, 252 k-points, spin-polarised): 35 min on 32 vCPUs (Intel Xeon).", "r²SCAN+rVV10 single point with electric field gradients (16 atoms, 120 k-points, spin-polarised): 16 min on 16 vCPUs (AMD EPYC).", "r²SCAN+rVV10 single point, with its SCF unconverged (16 atoms, 120 k-points, spin-polarised): 20 min on 16 vCPUs (AMD EPYC).", "r²SCAN+rVV10 single point (16 atoms, 120 k-points, spin-polarised): 14 min on 32 vCPUs (AMD EPYC).", "Together these used 66 vCPU-hours."]}}